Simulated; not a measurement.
{"material": "amorphous SiO₂/largely crystalline HfO₂ with an oxide layer of Pr, at 3.6×10¹⁴ cations/cm²", "family": "thinner and thicker dipole layers between amorphous silica and largely crystalline hafnia", "design": {"dopant": "Pr", "codopant": null, "share": 50, "cations": 4}, "added_cations_1e14_per_cm2": {"Pr": 3.63}, "method": "Learned potentials made this structure. NEP89 quenched the two films, and PET-MAD relaxed them, and then, with every mass set to 25 u, melted the middle of the stack at 5000 K, held it at 3200 K for 4.5 ps, cooled it to 1400 K in 9 ps and then to 100 K, and relaxed it. r²SCAN in our DFT code at 500 eV (PAW, Γ point, dipole correction) then relaxed it for up to 12 steps, towards 0.12 eV/Å. Atoms tagged 0 stayed where the potentials put them, and those tagged 2 moved as one body. The undoped stacks' and crystalline oxides' values were calculated beforehand in our DFT code, with the same PAW files. A threshold shift is the vacuum step of a blank, which is the same stack with a layer of HfO₂, less this stack's. The learned potential is poor for open 4f shells, so it melted La in place of Pr, and only the DFT relaxation tells the two apart. There Pr is trivalent, with its 4f electrons held in the core, so their levels are left out of the gap. The blank's layer has as many cations as this one. What HSE06 adds to the blank is taken from a blank with eight. No cell was tested for whether bonds still join the silica to the hafnia.", "check_against_measurements": "At this dose the method failed its check. With La, Al and Y, mean shifts from the blank were 0.165 V off, where predicting no shift gives 0.166, though the three came out in the measured order. From the stack with no layer, which wasn't the check's zero, they were 0.05 V off. The measured values were interpolated or scaled from other doses, and the other elements and quantities are unchecked at this one. No measured shift was compared for Pr.", "limits": "There is no silicon channel, gate metal or fixed charge, and the layer was put at the interface by hand. The potentials have no explicit long-range electrostatics. PET-MAD's energies favour large dipoles more than r²SCAN's do, so it probably exaggerates differences between layers. The slab's free faces can set its gap. The melt's height is fixed by an assumed volume for each oxide, which the added thickness mostly repeats.", "note": "This is one small glass. Its step scatters from glass to glass by 0.6 to 1.2 V, depending on the layer, so only the mean of many is a prediction. A state's shares are as our DFT code divides it among the atoms, and another division would give other shares.", "caution": "Some of these results are doubtful; see the notes after them.", "zero_of_the_shifts": "The blank only adds HfO₂ to HfO₂, which should shift nothing, yet its vacuum step lies 0.21 ± 0.05 V from that of the stack with no layer, for an unknown cause. So the zero of these shifts is unsure by about that much, and those from the blank were mostly more negative than the measured ones.", "threshold_shift_of_all_cells_V": {"mean": -0.309, "standard_error": 0.072, "cells": 127, "mean_from_the_stack_with_no_layer": -0.095}, "r2SCAN": {"vacuum_step_hafnia_less_silica_eV": -1.271, "slab_gap_eV": 3.626, "highest_filled_state_shares": {"Si": 0.01, "O": 0.93, "Hf": 0.01, "Pr": 0.05}, "lowest_empty_state_shares": {"Si": 0.0, "O": 0.4, "Hf": 0.6, "Pr": 0.0}, "threshold_shift_V": -0.064, "largest_force_left_eV_per_angstrom": 0.054, "dopants": {"Pr": {"effective_coordination_number": 5.33, "oxygen_bond_angstrom": 2.449, "share_of_its_oxygens_on_Si": 0.63, "share_of_its_oxygens_on_Hf": 0.47}}, "Si_O_Si_bridges": 40, "oxygens_on_one_Si": 17, "O_O_bonds": 0}, "structure_from_the_learned_potentials": {"cell_angstrom": [10.5, 10.5, 28.0], "elements": "Si O O Si Si O O O O Si O O O Si O Si O Si O O O O Si O Si Si Si Si O O Si O O O Si Si Si Si O O O O Si O O O Si O O O O O O O O Si O O O O O O O O O Si O Si O Si O Si O O O Hf O O Hf O Hf Hf Hf O O Hf Hf O Hf O O O Hf O Hf O O O O O Hf Hf O O Hf O Hf O O O O O O Hf Hf O O Hf O O O O O Hf O Hf O O O Hf O Hf O O O Hf Hf O O Hf O O O O Pr Pr O O O Pr O O Pr O", "tags": "0111101011101010110111000111001100110100100001010011111111011110001000012122112121212112222112111121222122111121111221221211222222122112121121211111111111", "positions_angstrom": [[6.169, 8.598, 8.623], [8.949, 2.087, 14.201], [9.682, 3.078, 9.979], [9.682, 9.951, 11.19], [5.472, 6.051, 16.525], [3.147, 6.063, 6.864], [2.341, 5.042, 11.354], [7.966, 6.501, 6.121], [5.606, 8.367, 10.121], [7.796, 5.916, 12.037], [0.078, 6.291, 16.447], [3.481, 0.656, 8.284], [5.554, 1.204, 12.995], [1.668, 5.991, 7.554], [5.096, 8.514, 12.945], [1.436, 3.488, 6.255], [0.77, 10.07, 11.639], [8.111, 3.183, 15.056], [7.749, 8.847, 8.815], [1.939, 3.979, 14.327], [4.942, 1.368, 10.295], [1.384, 7.472, 11.503], [9.06, 3.06, 6.601], [9.16, 4.525, 7.245], [2.323, 1.757, 8.472], [10.067, 4.116, 11.187], [4.815, 5.161, 11.941], [1.488, 6.181, 10.57], [2.502, 4.258, 5.242], [5.231, 5.897, 5.464], [8.578, 7.66, 9.604], [8.635, 4.467, 11.905], [0.892, 1.212, 8.993], [1.892, 6.64, 9.034], [4.64, 8.182, 11.414], [0.7, 7.589, 15.627], [6.396, 6.218, 6.608], [1.957, 8.935, 11.855], [6.425, 4.864, 7.545], [9.197, 1.808, 7.634], [6.335, 5.345, 12.43], [5.918, 7.503, 7.464], [6.14, 3.351, 6.968], [2.119, 2.193, 6.919], [5.834, 2.175, 8.038], [2.901, 2.841, 9.52], [3.899, 4.96, 5.891], [3.322, 9.076, 10.988], [10.445, 3.09, 5.66], [4.702, 3.563, 6.219], [2.393, 9.088, 13.376], [3.043, 2.508, 12.129], [0.021, 5.496, 10.485], [0.638, 3.508, 12.224], [4.323, 6.582, 11.346], [3.954, 2.623, 10.75], [4.926, 3.919, 10.849], [9.179, 0.603, 10.11], [7.493, 2.953, 6.086], [3.915, 4.562, 13.149], [7.757, 6.634, 10.557], [9.613, 8.502, 10.496], [6.947, 0.671, 17.735], [9.209, 6.753, 8.452], [0.376, 6.528, 6.634], [5.028, 0.92, 8.702], [8.782, 10.226, 12.506], [9.854, 1.72, 9.116], [5.696, 10.062, 8.202], [9.309, 6.097, 7.004], [1.32, 4.409, 7.615], [2.258, 3.971, 12.663], [7.242, 10.188, 20.94], [9.04, 6.34, 18.566], [1.989, 2.453, 22.706], [5.493, 3.824, 21.231], [2.242, 7.104, 15.356], [2.97, 2.946, 16.721], [3.744, 6.408, 22.334], [1.955, 8.826, 19.133], [1.992, 3.823, 21.233], [5.491, 9.843, 17.31], [8.992, 9.074, 21.233], [1.928, 1.162, 18.882], [5.495, 5.262, 22.757], [7.388, 2.442, 18.618], [0.301, 7.385, 18.607], [7.241, 7.662, 20.749], [0.244, 6.409, 22.334], [0.239, 7.661, 20.749], [8.992, 7.704, 22.706], [5.512, 8.778, 19.128], [8.851, 10.237, 17.51], [5.494, 0.012, 22.756], [3.732, 8.69, 14.816], [4.256, 5.042, 16.237], [0.602, 8.637, 16.992], [8.969, 3.746, 19.016], [1.989, 7.702, 22.708], [8.837, 4.622, 15.074], [1.991, 9.073, 21.235], [7.244, 6.409, 22.333], [3.737, 7.661, 20.75], [7.285, 8.629, 17.119], [0.242, 1.16, 22.331], [0.242, 10.187, 20.943], [0.311, 2.354, 18.552], [5.246, 6.482, 18.158], [3.654, 8.683, 17.11], [5.359, 7.288, 15.474], [0.238, 2.411, 20.747], [2.023, 6.298, 18.298], [4.102, 0.682, 17.812], [9.122, 4.867, 17.028], [3.564, 7.468, 18.708], [8.992, 0.012, 22.757], [3.736, 2.411, 20.747], [2.158, 4.685, 16.171], [0.244, 4.938, 20.944], [1.993, 0.011, 22.757], [1.975, 3.636, 19.183], [5.49, 2.454, 22.702], [8.677, 10.179, 15.541], [2.091, 10.235, 17.459], [1.995, 5.261, 22.758], [3.743, 1.16, 22.332], [8.99, 2.454, 22.702], [3.743, 4.937, 20.943], [5.49, 7.704, 22.705], [8.993, 3.825, 21.231], [8.014, 2.993, 16.727], [7.243, 1.16, 22.33], [3.742, 10.187, 20.943], [9.074, 1.232, 18.89], [0.385, 3.783, 17.048], [5.492, 9.075, 21.232], [3.565, 2.49, 18.598], [7.238, 2.413, 20.746], [5.501, 3.243, 18.983], [7.234, 7.326, 18.579], [8.994, 5.262, 22.757], [9.086, 8.826, 19.03], [7.243, 4.94, 20.941], [7.084, 5.779, 16.913], [7.418, 1.895, 12.358], [4.466, 2.251, 14.518], [0.232, 0.73, 17.05], [8.245, 6.973, 13.119], [5.254, 9.997, 15.333], [7.346, 8.605, 14.312], [2.476, 10.356, 15.504], [6.611, 3.128, 14.455], [0.102, 0.224, 14.439], [10.395, 8.352, 14.51]]}, "structure_after_r2SCAN": {"cell_angstrom": [10.5, 10.5, 28.0], "elements": "Si O O Si Si O O O O Si O O O Si O Si O Si O O O O Si O Si Si Si Si O O Si O O O Si Si Si Si O O O O Si O O O Si O O O O O O O O Si O O O O O O O O O Si O Si O Si O Si O O O Hf O O Hf O Hf Hf Hf O O Hf Hf O Hf O O O Hf O Hf O O O O O Hf Hf O O Hf O Hf O O O O O O Hf Hf O O Hf O O O O O Hf O Hf O O O Hf O Hf O O O Hf Hf O O Hf O O O O Pr Pr O O O Pr O O Pr O", "tags": "0111101011101010110111000111001100110100100001010011111111011110001000012122112121212112222112111121222122111121111221221211222222122112121121211111111111", "positions_angstrom": [[6.169, 8.598, 8.623], [9.206, 2.253, 13.902], [9.636, 3.071, 9.973], [9.669, 9.946, 11.118], [5.73, 6.309, 16.292], [3.147, 6.063, 6.864], [2.372, 5.087, 11.312], [7.966, 6.501, 6.121], [5.631, 8.349, 10.099], [7.824, 5.936, 12.008], [0.368, 6.501, 16.091], [3.481, 0.656, 8.284], [5.651, 1.229, 12.716], [1.668, 5.991, 7.554], [5.114, 8.61, 12.798], [1.436, 3.488, 6.255], [0.763, 10.113, 11.519], [8.341, 3.316, 14.77], [7.749, 8.847, 8.815], [1.856, 4.302, 14.173], [4.94, 1.374, 10.27], [1.382, 7.5, 11.525], [9.06, 3.06, 6.601], [9.16, 4.525, 7.245], [2.323, 1.757, 8.472], [10.081, 4.126, 11.154], [4.867, 5.161, 11.924], [1.482, 6.214, 10.568], [2.502, 4.258, 5.242], [5.231, 5.897, 5.464], [8.559, 7.647, 9.592], [8.642, 4.472, 11.862], [0.892, 1.212, 8.993], [1.892, 6.64, 9.034], [4.615, 8.173, 11.32], [0.94, 7.822, 15.288], [6.396, 6.218, 6.608], [1.963, 8.985, 11.762], [6.425, 4.864, 7.545], [9.197, 1.808, 7.634], [6.371, 5.374, 12.43], [5.918, 7.503, 7.464], [6.14, 3.351, 6.968], [2.119, 2.193, 6.919], [5.834, 2.175, 8.038], [2.911, 2.843, 9.517], [3.899, 4.96, 5.891], [3.296, 9.027, 10.833], [10.445, 3.09, 5.66], [4.702, 3.563, 6.219], [2.47, 9.336, 13.226], [3.066, 2.532, 12.123], [0.024, 5.518, 10.476], [0.695, 3.472, 12.104], [4.35, 6.577, 11.332], [3.981, 2.629, 10.742], [4.955, 3.931, 10.816], [9.145, 0.591, 10.055], [7.493, 2.953, 6.086], [3.975, 4.545, 13.12], [7.727, 6.608, 10.51], [9.604, 8.48, 10.483], [7.23, 0.931, 17.472], [9.209, 6.753, 8.452], [0.376, 6.528, 6.634], [5.028, 0.92, 8.702], [8.785, 10.277, 12.427], [9.854, 1.72, 9.116], [5.696, 10.062, 8.202], [9.309, 6.097, 7.004], [1.32, 4.409, 7.615], [2.281, 4.031, 12.598], [7.543, 10.482, 20.607], [9.338, 6.628, 18.197], [2.29, 2.747, 22.373], [5.794, 4.118, 20.898], [2.496, 7.357, 15.037], [3.22, 3.236, 16.397], [4.045, 6.702, 22.0], [2.247, 9.126, 18.8], [2.293, 4.117, 20.9], [5.784, 10.121, 17.019], [9.292, 9.368, 20.9], [2.251, 1.456, 18.557], [5.796, 5.557, 22.424], [7.676, 2.712, 18.315], [0.578, 7.678, 18.282], [7.542, 7.956, 20.416], [0.545, 6.704, 22.0], [0.54, 7.956, 20.416], [9.293, 7.998, 22.373], [5.786, 9.079, 18.81], [9.133, 10.525, 17.233], [5.795, 0.307, 22.423], [3.98, 8.914, 14.538], [4.436, 5.396, 16.086], [0.915, 8.887, 16.633], [9.233, 4.037, 18.701], [2.29, 7.997, 22.375], [9.0, 4.794, 14.758], [2.292, 9.368, 20.902], [7.545, 6.703, 22.0], [4.038, 7.956, 20.417], [7.576, 8.884, 16.82], [0.543, 1.454, 21.998], [0.543, 10.481, 20.61], [0.602, 2.618, 18.243], [5.554, 6.775, 17.924], [3.915, 8.98, 16.793], [5.638, 7.551, 15.253], [0.539, 2.705, 20.414], [2.291, 6.591, 17.976], [4.415, 1.015, 17.416], [9.376, 5.104, 16.684], [3.834, 7.751, 18.381], [9.293, 0.306, 22.424], [4.037, 2.705, 20.414], [2.364, 5.013, 15.941], [0.545, 5.232, 20.611], [2.294, 0.306, 22.424], [2.278, 3.936, 18.848], [5.79, 2.748, 22.369], [8.945, 10.431, 15.294], [2.395, 10.554, 17.118], [2.296, 5.555, 22.425], [4.044, 1.454, 21.998], [9.29, 2.748, 22.369], [4.044, 5.232, 20.61], [5.791, 7.998, 22.372], [9.294, 4.119, 20.898], [8.362, 3.172, 16.442], [7.544, 1.455, 21.996], [4.043, 10.481, 20.61], [9.373, 1.513, 18.61], [0.64, 4.055, 16.793], [5.793, 9.369, 20.899], [3.867, 2.81, 18.245], [7.539, 2.708, 20.413], [5.803, 3.545, 18.662], [7.53, 7.578, 18.274], [9.294, 5.557, 22.424], [9.403, 9.104, 18.716], [7.544, 5.234, 20.608], [7.344, 6.008, 16.637], [7.541, 1.984, 12.165], [4.612, 2.162, 14.371], [0.523, 0.991, 16.741], [8.326, 7.03, 13.019], [5.548, 10.229, 15.046], [7.614, 8.808, 14.165], [2.834, 10.78, 15.177], [6.816, 3.114, 14.276], [0.334, 0.455, 14.158], [10.541, 8.548, 14.215]]}, "notes_on_the_results": {"known_limit": "Where our DFT code holds a lanthanide's 4f shell in the core, it uses pslibrary's PAW files with an added f projector. That projector was set by agreement with VASP, so a repeat in VASP isn't wholly independent. "}, "run_times": ["melt and quench of 2 cells with the learned potential PET-MAD, 64 runs (154 atoms): 2,975 to 7,373 s each on 4 vCPUs (AMD EPYC, Intel Xeon).", "r²SCAN relaxation in our DFT code, 128 runs (154 atoms): 126 to 710 s each on 16 vCPUs (AMD EPYC, Intel Xeon).", "HSE06 single point in our DFT code, 4 runs (154 atoms): 412 to 942 s each on 16 vCPUs (AMD EPYC, Intel Xeon)."]}